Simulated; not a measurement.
{"reaction": "GeCl4(py) → GeCl4 + pyridine", "what": "Loss of py from tetrachloro(pyridine)germanium as a neutral molecule, in the gas", "ligands": {"py": "pyridine"}, "about": "Each species is calculated as one uncharged molecule in vacuum, in its lowest form found, whatever its form in a real solid, liquid or vapour. Molecules are chosen to fill series, and some have never been made.", "series": ["Loss of py from MCl4(py) as a neutral molecule, in the gas", "Loss of L from GeCl4L as a neutral molecule, in the gas"], "method": {"program": "The DFT code, in Gaussian basis sets, with all electrons and scalar relativity (X2C).", "structures": "Shapes, conformers and spins were searched with the learned potential OrbMol-v2. The lowest few of each spin were then relaxed in PBE0-D3(BJ), which also gave the harmonic vibrations. That used x2c-TZVPPall on C and H, and the energies' basis on other atoms.", "energies": "Single points on those structures, each with a search for lower electronic states, in x2c-TZVPPall (quadruple zeta from K on) with added diffuse functions, and with no counterpoise correction. Open shells are unrestricted, and so is a singlet where that lowers it. Each species has the spin that is lowest in ωB97M-V, which is the main method. ωB97M(2) is a double hybrid.", "CCSD(T)": "On restricted Hartree–Fock orbitals, in x2c-TZVPPall, plus MP2's change on going to x2c-QZVPPall with added diffuse functions. Hf to Hg instead have cc-pwCVTZ-PP and cc-pwCVQZ-PP, with core potentials. The valence is correlated, with any shells just under it, and the rest is frozen. It isn't extrapolated to a complete basis.", "thermal_terms": "An ideal gas at 1 bar, of rigid rotors with PBE0-D3(BJ)'s unscaled harmonic vibrations. The entropy of modes under about 100 cm⁻¹ is damped by Grimme's formula. Only one conformer counts, so entropies and free energies of floppy molecules are rough. All the methods share these terms, and the spin–orbit shift.", "charges_and_bond_orders": "Intrinsic charges and spin populations come from the DFT code's own form of intrinsic atomic orbitals, and bond orders are Wiberg–Mayer indices in similar orbitals.", "spin_orbit_coupling": "Only degenerate radicals' first-order lowering is counted, from their PBE0 orbitals, or for a free atom from the DFT code's built-in PBE atom."}, "check_against_measurements": "This reaction counts as unchecked, as the check had too few cases like it. On 25 measured binding enthalpies of neutral ligands (mostly CO on transition metals, and amines and ethers on group 13), ωB97M-V is off by a mean of 13 kJ/mol (12%), and misses the marks that were set beforehand.", "check_of_the_search": "Of 139 random reactions that were searched again, with 2.5 times the effort and other random starts, 0 of 263 species and 2 of 32 saddles came out over 4 kJ/mol lower. The largest fall in a barrier was 41 kJ/mol (13%). The reaction enthalpies moved by a mean of 0.1 kJ/mol (0.04%). That leaves out 1 whose repeat hadn't ended.", "products_less_reactants": {"enthalpy_at_298_K_kJ_per_mol": {"ωB97M-V": 13.9, "PBE0-D3(BJ)": 15.3, "r²SCAN-D4": 15.5, "ωB97M(2)": 13.8, "CCSD(T)": 11.7}, "agreement": "The 5 values agree on its sign. They span 4 kJ/mol, or 27% of ωB97M-V's.", "its_parts_kJ_per_mol": {"ωB97M-V electronic energy": 20.8, "spin–orbit shift": 0.0, "PBE0-D3(BJ) zero-point energy": -5.2, "heating to 298 K": -1.6}, "PBE0-D3(BJ)_entropy_at_298_K_J_per_mol_K": 151, "ωB97M-V_Gibbs_energy_at_1_bar_kJ_per_mol": {"298 K": -31, "500 K": -64, "700 K": -97}, "D3(BJ)_dispersion's_part_of_PBE0's_value_kJ_per_mol": 19.7}, "the_broken_bond_in_PBE0-D3(BJ)": {"ligand": "py", "distances_Å": {"Ge–N": 2.376}, "bond_order": 0.28, "relaxed_force_constant_N_per_m": 8, "ligand's_intrinsic_charge_e": 0.2, "ligand's_Bader_charge_e": 0.11, "electronic_energy_to_part_the_unrelaxed_fragments_kJ_per_mol": 85, "their_relaxation_afterwards_kJ_per_mol": {"the rest": -61, "the ligand": -1}}, "ceilings_on_the_rate": {"method": "A rough ceiling, as no path was searched: the equilibrium constant, times the rate at which the two products would rejoin if every collision of hard spheres 5 Å across did so, and at most kT/h. A barrier to rejoining, a change of spin or the need to line up makes the real rate lower, perhaps by powers of ten. It's the forward rate alone, in the high-pressure limit, so a small molecule at a reactor's pressure can be far slower, and a surface far faster. The rates aren't checked against measurements, and an error of 10 kJ/mol changes one 8-fold at 300 °C. The methods share their entropies, whose error can be tenfold too, and isn't in the spread.", "200 °C": "In every method it's at the cap that kT/h sets, 10^13.0 per s, so the energies don't limit it.", "300 °C": "In every method it's at the cap that kT/h sets, 10^13.1 per s, so the energies don't limit it.", "400 °C": "In every method it's at the cap that kT/h sets, 10^13.1 per s, so the energies don't limit it."}, "species": [{"species": "GeCl4(py)", "name": "tetrachloro(pyridine)germanium", "formula": "C5H5Cl4GeN", "spin": "singlet", "starts_relaxed": {"by the learned potential": 40, "by DFT, until clearly higher": 5}, "in_PBE0-D3(BJ)": {"bonds_to_the_centre": [{"ligand": "Cl", "count": 1, "distances_Å": {"Ge–Cl": 2.181}, "bond_order": 0.79, "relaxed_force_constant_N_per_m": 167, "ligand's_intrinsic_charge_e": -0.34}, {"ligand": "Cl", "count": 3, "distances_Å": {"Ge–Cl": 2.149}, "bond_order": 0.84, "relaxed_force_constant_N_per_m": 188, "ligand's_intrinsic_charge_e": -0.29}, {"ligand": "py", "count": 1, "distances_Å": {"Ge–N": 2.376}, "bond_order": 0.28, "relaxed_force_constant_N_per_m": 8, "ligand's_intrinsic_charge_e": 0.2}], "angles_degrees": {"Cl–Ge–Cl": [97, 118, 120], "Cl–Ge–N": [82, 86, 177]}, "centre's_charge_e": {"intrinsic": 1.01, "Bader": 2.0}, "dipole_moment_D": 7.35, "highest_filled_level_eV": -8.27, "orbital_gap_eV": 5.99, "zero_point_energy_kJ_per_mol": 254.4, "entropy_at_298_K_J_per_mol_K": 479, "strongest_harmonic_infrared_bands_[cm⁻¹,km/mol]": [[378, 101], [431, 150], [714, 52], [1491, 38], [1674, 26]], "atoms_Å": "Ge 0.000 0.000 0.000; Cl 0.645 1.538 1.406; Cl -0.736 -1.396 1.458; Cl -1.430 1.195 -1.060; Cl 1.913 -0.334 -0.919; C 0.002 -2.906 -1.297; C -0.245 -4.021 -2.074; C -1.186 -3.931 -3.086; C -1.842 -2.729 -3.278; C -1.532 -1.660 -2.453; N -0.629 -1.747 -1.483; H 0.730 -2.934 -0.496; H 0.296 -4.938 -1.883; H -1.404 -4.786 -3.715; H -2.585 -2.607 -4.054; H -2.019 -0.702 -2.567"}}, {"species": "GeCl4", "name": "germanium tetrachloride", "formula": "Cl4Ge", "spin": "singlet", "starts_relaxed": {"by the learned potential": 16, "by DFT, until clearly higher": 3}, "in_PBE0-D3(BJ)": {"bonds_to_the_centre": [{"ligand": "Cl", "count": 4, "distances_Å": {"Ge–Cl": 2.113}, "bond_order": 0.9, "relaxed_force_constant_N_per_m": 276, "ligand's_intrinsic_charge_e": -0.26}], "angles_degrees": {"Cl–Ge–Cl": [109, 110]}, "centre's_charge_e": {"intrinsic": 1.03, "Bader": 1.99}, "dipole_moment_D": 0.0, "highest_filled_level_eV": -9.67, "orbital_gap_eV": 7.15, "zero_point_energy_kJ_per_mol": 15.0, "entropy_at_298_K_J_per_mol_K": 348, "strongest_harmonic_infrared_bands_[cm⁻¹,km/mol]": [[167, 23], [456, 248]], "atoms_Å": "Ge 0.000 0.000 0.000; Cl -0.201 1.581 -1.387; Cl -1.105 0.449 1.744; Cl 2.038 -0.244 0.501; Cl -0.732 -1.786 -0.858"}}, {"species": "pyridine", "name": "pyridine", "formula": "C5H5N", "smiles": "c1ccncc1", "spin": "singlet"}], "run_times": ["search over shapes, conformers and spins, with the learned potential OrbMol-v2, 3 runs (5 to 16 atoms): 12 to 118 s each on 4 vCPUs (AMD EPYC).", "PBE0-D3(BJ) relaxations and vibrations, in the DFT code (16 atoms): 334 s on 8 vCPUs (AMD EPYC).", "single points in four functionals, with PBE0's charges and bond orders, in the DFT code (16 atoms): 121 s on 8 vCPUs (AMD EPYC).", "PBE0-D3(BJ) relaxations and vibrations, in the DFT code, 2 runs (5 to 11 atoms): 23 to 120 s each on 4 vCPUs (AMD EPYC).", "single points in four functionals, with PBE0's charges and bond orders, in the DFT code, 2 runs (5 to 11 atoms): 26 to 44 s each on 4 vCPUs (AMD EPYC).", "CCSD(T) in a triple-zeta basis, and MP2 in a quadruple-zeta one, in the DFT code (16 atoms): 436 s on 32 vCPUs (AMD EPYC).", "CCSD(T) in a triple-zeta basis, and MP2 in a quadruple-zeta one, in the DFT code (5 atoms): 21 s on 8 vCPUs (AMD EPYC).", "CCSD(T) in a triple-zeta basis, and MP2 in a quadruple-zeta one, in the DFT code (11 atoms): 17 s on 16 vCPUs (AMD EPYC).", "PBE0-D3(BJ) single points of the two unrelaxed fragments, in the DFT code (5 atoms): 6 s on 8 vCPUs (AMD EPYC)."]}